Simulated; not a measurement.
{"formula": "FeI2", "space_group": "P-3m1", "property": "relaxed structure and ground state", "method": {"name": "MS2", "program": "VASP 6.6.1", "in_general": "The crystal is relaxed with density functional theory in VASP, a plane-wave PAW code, using MS2, a meta-GGA functional, with spin. DFT starts from a learned potential's guess (PET-MAD or PET-OMat) where that lies near the starting structure, and from the starting structure too where the guess goes far. A few collinear magnetic orders are tried wherever a moment survives, and the relaxation keeps the starting symmetry unless such an order lowers it. All this is at 0 K, for perfectly ordered crystals, without zero-point energy, spin–orbit coupling, a Hubbard U or long-range dispersion forces. VASP gives the energies, forces and stresses, and our own optimiser moves the atoms and the cell, with the stress corrected for the finite cutoff. In our tests, runs on one structure settled in states up to 0.17 eV per atom apart, and volumes were up to 8% too small.", "caveats": ["Spin–orbit coupling, which is left out, may narrow this gap. In our tests on 207 iodides, pooled over methods from PBE and r²SCAN to hybrids and G₀W₀, it took 0.2 eV off the gap in the median, and up to 0.5."]}, "structure": {"cell": {"a": 3.837, "c": 6.979}, "sites": [["Fe", "1a", 0, 0, 0], ["I", "2d", "1/3", "2/3", 0.2041]], "relaxed_in": "MS2", "starting_structure": "a calculated one from the Materials Project", "before_relaxation": {"space_group": "P-3m1", "cell": {"a": 4.038, "c": 7.041}, "sites": [["Fe", "1a", 0, 0, 0], ["I", "2d", "1/3", "2/3", 0.2272]]}}, "values": {"volume_Å3_per_atom": 29.67, "density_g_per_cm3": 5.78, "formation_energy_eV_per_atom": -0.218, "band_gap_eV": 1.82, "least_direct_gap_eV": 1.91, "magnetic_order": "none"}, "measured": ["Measured at an unlisted temperature: a = 4.040 Å and c = 6.750 Å (Wyckoff, Crystal Structures, volume 1, 1963; COD 9009103). The relaxed volume is 6.7% smaller. Only the cell is compared, since that entry's coordinates are uncertain."], "notes_on_the_results": {"notes": ["Relaxed FeI₂: space group P-3m1, 3 atoms in the primitive cell, 29.67 Å³ per atom, 5.78 g/cm³", "Neighbours: Fe has 6 I at 2.63 Å [FeI₆ octahedron, angles 86 to 94°]. I has 3 Fe at 2.63 Å. The shortest Fe–Fe distance is 3.84 Å.", "The strongest bonds, judged by their lengths, form layers, and the shortest contact between those is I–I at 4.69 Å.", "Formation energy: −0.218 eV per atom, from ferromagnetic bcc Fe (space group Im-3m) and solid I₂ (space group Cmce).", "Magnetism: undecided, since the runs disagree on how the lowest states rank. One has a net moment of 2.0 μB per formula unit, and the results here are for another, which has no moments.", "This is the lowest state found from 15 collinear starts. On one structure close to the final one, rougher runs with fewer k-points give the states these energies in meV per Fe, by the share of Fe–Fe pairs that are opposed: parallel (1.9 μB on Fe), 0; none at 3.84 Å and all at 6.98 Å (1.9 μB on Fe), +6.9; 2/3 at 3.84 Å and none at 6.98 Å (3.1 μB on Fe), +72; 2/3 at 3.84 Å and all at 6.98 Å (3.1 μB on Fe), +73. With each relaxed and with the full k-points, this state lies 268 meV per Fe below parallel spins.", "Band gap (MS2): 1.82 eV, indirect, from a point near k = (0, 0.18, 0.44) to a point near k = (0.23, 0.23, 0). The least direct gap is 1.91 eV, at a point near k = (0, 0.21, 0.38). Spin–orbit coupling, which is left out, may narrow this gap. In our tests on 207 iodides, pooled over methods from PBE and r²SCAN to hybrids and G₀W₀, it took 0.2 eV off the gap in the median, and up to 0.5. Here k is in the reciprocal axes of the conventional cell."]}, "run_times": {"this_calculation": ["VASP, MS2 single point, 18 runs (light settings): from 78 s (3 atoms, 196 k-points) to 78 min (6 atoms, 98 k-points, spin-polarised) on 4 vCPUs, summing to 5.1 h.", "VASP, MS2 single point, 2 runs (12 atoms, 48 k-points, spin-polarised, light settings): 9.7 to 15 min each on 16 vCPUs (AMD EPYC).", "The learned potential PET-OMat, finite-difference Hessian to precondition DFT's relaxation, 11 runs: from 9 s (3 atoms) to 12 s (6 atoms) on 4 vCPUs (AMD EPYC), summing to 1.9 min.", "VASP, MS2 relaxation, 9 runs: from 2.1 min (3 atoms, 243 k-points, 3 steps) to 96 min (6 atoms, 90 k-points, spin-polarised, 8 steps) on 16 vCPUs (AMD EPYC), summing to 4.6 h.", "VASP, MS2 relaxation, 2 runs (3 atoms): 2.5 min (75 k-points, 3 steps) and 14 min (50 k-points, 12 steps) on 4 vCPUs (Intel Xeon).", "VASP, MS2 single point with band energies (3 atoms, 144 k-points, bands at 241 k-points): 9.9 min on 4 vCPUs (AMD EPYC).", "Together these used 103 vCPU-hours."]}}